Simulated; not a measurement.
{"formula": "BaSr2Sn6", "space_group": "P6/mmm", "property": "Bader charges", "method": {"name": "r²SCAN, with Bader's analysis of the density", "program": "our DFT code", "known_error": "In our tests on over 100 crystals, our DFT code's and VASP's mean charges of an element differed by 0.01 e in the median, and by about 0.3 e at most, in perchlorates, where our DFT code's match a calculation with all the electrons."}, "notes": ["A Bader charge is not an oxidation state: in a salt it's usually smaller, and in an alloy it also counts how the atoms share the space.", "Our own script averages the atoms' charges, and gives any maximum of the density on a bond between two like atoms of a non-metal or metalloid to those atoms.", "Electrons between the atoms, as in an electride, count as an atom's unless the density has a maximum there.", "The values leave out spin–orbit coupling."], "values": {"mean_charges_e": {"Ba": 1.24, "Sr": 1.4, "Sn": -0.67}, "mean_basin_volumes_Å3": {"Ba": 29.7, "Sr": 22.6, "Sn": 38.7}}, "structure": {"cell": {"a": 8.707, "c": 4.682}, "sites": [["Ba", "1a", 0, 0, 0], ["Sr", "2c", "1/3", "2/3", 0], ["Sn", "6k", 0.336, 0, 0.5]], "relaxed_in": "r²SCAN", "starting_structure": "a calculated one from the Alexandria database"}, "ground_state": {"method": "r²SCAN", "program": "our DFT code", "energy_above_hull_meV_per_atom": 127, "magnetic_order": "none"}, "run_times": {"this_property": ["Our DFT code, r²SCAN single point with Bader charges (9 atoms, 396 k-points): 34 s on 4 vCPUs (Intel Xeon)."]}}